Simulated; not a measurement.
{"formula": "CaSnSe2", "space_group": "R-3m", "property": "effective masses", "method": {"name": "r²SCAN+rVV10 without spin–orbit coupling or phonons, as the bare bands' conductivity masses, averaged over each edge's carriers at 300 K", "program": "The DFT code and BoltzTraP2 26.3.1", "known_error": "In our tests against HSE06 with spin–orbit coupling, r²SCAN's mean masses were 8% off for the electrons of 12 semiconductors and 13% off for the holes of nine, which were mostly too light."}, "notes": ["A carrier's mass is the harmonic mean over directions.", "The distance to the next band is the least at one k-point, among the states within 0.1 eV of the edge.", "Spin–orbit coupling on its heavy atoms can change the masses markedly.", "Coordinates of k are in the reciprocal axes of the conventional cell.", "The remaining notes are on the crystal's structure and ground state.", "The gap in r²SCAN+rVV10 is typically 20 to 30% too narrow, by our tests."], "caution": "The crystal's structure or ground state is in some doubt; see the notes after the results.", "values": {"electron_mass_mₑ": 0.26, "electron_masses_by_direction_mₑ": {"in the ab plane": 0.2, "along c": 0.65}, "electron_density_of_states_mass_mₑ": 0.27, "effective_density_of_conduction_states_at_300_K_per_cm3": 3.6e+18, "conduction_bottom_at": "zone-boundary point k = (0, 0, 1.5)", "distance_to_the_next_conduction_band_eV": 0.93, "hole_mass_mₑ": 0.3, "hole_masses_by_direction_mₑ": {"in the ab plane": 0.33, "along c": 0.26}, "hole_density_of_states_mass_mₑ": 0.28, "effective_density_of_valence_states_at_300_K_per_cm3": 3.8e+18, "valence_top_at": "zone-boundary point k = (0, 0, 1.5)", "distance_to_the_next_valence_band_eV": 1.55}, "structure": {"cell": {"a": 4.212, "c": 20.916}, "sites": [["Ca", "3a", 0, 0, 0], ["Sn", "3b", 0, 0, 0.5], ["Se", "6c", 0, 0, 0.2526]], "relaxed_in": "r²SCAN+rVV10", "starting_structure": "a calculated one from the Alexandria database"}, "ground_state": {"method": "r²SCAN+rVV10", "program": "dft", "energy_above_hull_meV_per_atom": 73, "magnetic_order": "none"}, "notes_on_the_results": {"notes": ["The remaining notes are on the crystal's structure and ground state.", "Another structure of this formula, one from Alexandria in space group P4/mmm, lies 49 meV per atom below the crystal."]}, "run_times": {"this_property": ["r²SCAN+rVV10 single point with band energies, 6 runs (4 atoms, 108 k-points): from 6 s (bands at 141 k-points) to 10 s (bands at 320 k-points) on 4 vCPUs (Intel Xeon), summing to 47 s.", "BoltzTraP2, band interpolation and Boltzmann transport (4 atoms, 2 bands, 405 irreducible k-points): 25 s on 4 vCPUs (AMD EPYC).", "Together these used 4.8 vCPU-minutes."]}}